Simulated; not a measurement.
{"film": "amorphous InGaZnO₄ (cooled at 270 K/ps)", "defect": "one added H", "method": "Plane-wave PAW DFT in VASP 6.6.1, with the potentials In_d, Ga_d_GW, Zn, O and H, at 450 eV, in a periodic amorphous cell of about 72 metal atoms, made self-consistent at the one k-point (¼, ¼, ¼). Each run begins with a rough one in PBEsol, which in a charged cell gives a BRMIX warning, as it starts from neutral atoms. Every run is a single point at a structure that r²SCAN relaxed in our DFT code, in a cell that a learned potential had quenched. A defect's structure is a minimum from a search about one site. It needn't be the lowest there, nor its charge the stable one. The cell has one defect for about 100 O, and a uniform background cancels any charge. Its O are matched to the perfect film's by the least movement, which also names any vacant site, and a distance from the defect is from the nearest of that site and its H. r²SCAN and LAK are meta-GGAs, and HSE06 is a screened hybrid. A shift is a core electron's binding energy, as XPS sees it, less its element's mean in the perfect cell. An initial-state shift has no hole, and is that of the depth of r²SCAN's 1s level, for the metals too. A shift with the hole comes from the cost in total energy of taking an electron from one atom's O 1s, In 3d, Ga 2p or Zn 2p shell and out of the cell, while the valence electrons relax, without spin, and the atoms and the other core electrons are held. That cost less the 1s level's depth is set against its mean over eight O, or two atoms of that metal, drawn at random from the perfect cell, and the difference is added to the initial-state shift. A defect's cell is aligned with the perfect one on the levels of the half of the atoms that lie furthest from the defect. The atoms described are any hydroxyl's O, the nearest metal to any H on metal and, where electrons are trapped, the nearby metal or pair of metals whose spheres gain most s electrons in r²SCAN. Beside an H, those must also match the metals that hold the electrons in our DFT code. If that leaves no O or no metal, the most changed one is added, which is that within 4 Å whose 1s level the defect moves most, up or down. In, Ga and Zn count as bonded to O within 2.65, 2.35 and 2.5 Å, and to H within 2.45, 2.2 and 2.25, and H to O within 1.3.", "film's_making": "The film is modelled by 8 cubic, periodic and stoichiometric cells of 168 atoms, with no surface and no hydrogen of their own. A learned potential cooled each from a melt, at 270 K/ps from 1,900 to 700 K, at no pressure. r²SCAN relaxed the cells to zero pressure, though a cube keeps a shear stress of about 1 GPa, and aged them: it put a vacancy (neutral, and +2) or a proton at each O, or a hydride beside each metal atom, relaxed, undid that and relaxed again, and kept any form that was over 0.04 eV lower with no O–O or metal–metal bond. A wider search can still find lower ones. A sputtered or ALD film isn't made so, and its structure may differ.", "known_errors": "An initial-state shift can have the wrong sign beside a defect: in our first 450 or so defects, r²SCAN's hole added 0.4 to 1.0 eV at a hydroxyl, and took 0.3 to 1.0 eV from a metal with trapped electrons, 0.2 ± 0.1 from a hydride's metal and 0.1 ± 0.2 from an O beside a vacancy. Beside a charged defect that was alone, with no free carriers, the shifts would be roughly 0.2 eV higher for each positive charge and lower for each negative one, which can be 100% of them, and that isn't added. The few drawn atoms leave the zero of the shifts with a hole unsure by about 0.04 eV, or 8% of a shift of 0.5 eV. In five defects' cells, a cutoff of 600 eV or four k-points moved r²SCAN's shifts by at most 0.01 eV, or 2% of their mean size. Between gases, such shifts were within about 5% of those of PySCF with all electrons, though each metal had only two or three gases. No larger cell was tried, and no second code has repeated a film.", "lab_check": "Against hydroxyls' measured O 1s shifts in eight crystalline hydroxides and oxyhydroxides, r²SCAN's were 14% (0.16 eV) off on average, mostly too small, which passes our bar of 25%. LAK's and HSE06's were 12% off. In amorphous InGaZnO₄, ZnGa₂O₄ and ZnAl₂O₄, seven separations of O 1s from a metal's line, less the same in that metal's own oxide, were 92% (0.23 eV) off in r²SCAN, which misses that bar, though the sources themselves scatter by 0.1 to 0.3 eV. The shifts of metal–metal bonds in GaSe and InSe had the right sign and were 33% too small, but are too few for a test. No shift at a vacancy or a hydride was checked.", "series": "XPS shifts: added H atoms in amorphous InGaZnO₄ (cooled at 270 K/ps)", "cell": {"name": "cell 1, site 88", "atoms_with_no_defect": "In24 Ga24 Zn24 O96", "side_Å": 13.06, "film's_density_g/cm³": 5.75}, "charge": "−1", "hydrogen_is": "H on metal", "atoms_within_4_Å_of_the_defect_or_described_below,_by_their_numbers_in_this_cell,_xyz_in_Å": "H 168: 0.00 0.00 0.00; Ga 30: 1.59 0.46 0.18; Zn 49: -1.17 -1.38 0.21; O 162: 0.76 1.96 1.25; O 142: -1.97 0.22 1.48; O 160: 2.09 -1.38 -0.23; Zn 51: -1.18 2.00 1.08; O 89: -0.69 -1.98 -1.56; O 134: 1.68 1.68 -1.26; O 132: -0.28 -2.17 1.76; In 13: -0.70 -0.47 2.91; Ga 39: 1.40 -2.49 1.15; O 88: -0.06 0.42 -3.18; In 1: -0.35 2.27 -2.25; Ga 41: -1.29 -0.86 -2.84; O 149: -1.61 2.81 -0.63; O 164: -2.76 0.02 -1.98; O 122: 1.37 -0.18 3.20; O 87: 3.39 0.48 0.86; In 18: 1.17 -2.68 -2.00; O 144: -2.90 -2.23 0.35; In 6: 2.18 0.78 -3.14; Zn 68: -3.19 1.84 -1.32; Ga 44: -3.79 -1.04 -0.64", "about_this_form": ["This form came from a search for H on metal, which usually isn't the lowest at this charge: in r²SCAN a hydroxyl beside a metal–metal bond is often lower."], "atoms": [{"line": "O 1s of atom 87", "is": "the most changed O within 4 Å", "neighbours_(and_how_many_O_each_metal_has)": "Ga at 1.89 Å (5 O), Ga at 1.92 Å (4 O), Zn at 1.93 Å (4 O)", "from_the_defect_Å": 3.53, "in_the_perfect_film": "Ga at 1.85 Å (4 O), Ga at 1.86 Å (4 O), Zn at 1.95 Å (4 O)", "moved_from_there_Å": 0.2, "initial-state_shift_in_r²SCAN_eV": -0.28, "of_which_the_change_from_the_perfect_film_eV": -0.48, "shift_with_the_hole_eV": {"r²SCAN": -0.17, "LAK": -0.17, "HSE06": -0.21}}, {"line": "Ga 2p of atom 30", "is": "the nearest metal to an H on metal", "neighbours": "O at 1.89, 1.92, 1.95 and 2.01 Å; H at 1.67 Å; nearest metal Ga at 3.00 Å", "from_the_defect_Å": 1.67, "in_the_perfect_film": "O at 1.80, 1.85, 1.86 and 1.91 Å; nearest metal In at 3.03 Å", "moved_from_there_Å": 0.27, "initial-state_shift_in_r²SCAN_eV": -0.01, "of_which_the_change_from_the_perfect_film_eV": -0.22, "shift_with_the_hole_eV": {"r²SCAN": -0.26, "LAK": -0.2, "HSE06": -0.28}}], "other_atoms_within_4_Å": {"columns": "the atom (and its neighbours), its distance from the defect in Å, its initial-state shift in r²SCAN, and the change in that from the perfect film, in eV", "rows": ["Zn 49 (4 O and 1 H, was 4 O) 1.82 -0.27 -0.03", "O 162 (In2GaZn) 2.44 0.33 -0.43", "O 142 (InZn3) 2.47 -0.20 -0.24", "O 160 (InGa3, was InGa2) 2.51 0.01 -0.08", "Zn 51 (4 O) 2.56 -0.07 -0.13", "O 89 (InGaZn) 2.61 -0.40 -0.14", "O 134 (In3Ga) 2.69 0.02 -0.19", "O 132 (InGaZn) 2.80 -0.39 -0.11", "In 13 (5 O) 3.03 -0.17 -0.10", "Ga 39 (4 O) 3.08 -0.10 0.04", "O 88 (In2Ga) 3.21 -0.37 -0.09", "In 1 (6 O) 3.22 -0.05 -0.06", "Ga 41 (4 O) 3.24 -0.15 -0.02", "O 149 (InGaZn2) 3.30 0.55 -0.09", "O 164 (InGa2Zn) 3.40 0.60 0.03", "O 122 (In3) 3.49 -0.46 -0.07", "In 18 (6 O) 3.54 -0.28 -0.03", "O 144 (GaZn2) 3.68 -0.44 -0.04", "In 6 (6 O) 3.90 -0.17 0.06", "Zn 68 (5 O) 3.91 0.28 0.01", "Ga 44 (4 O) 3.98 0.04 -0.09"]}, "initial-state_shifts_in_r²SCAN_of_the_cell's_96_O": {"mean_change_from_the_perfect_film_of_the_12_within_4_Å_eV": -0.16, "greatest_eV": {"here": 0.76, "at_the_same_sites_in_the_perfect_film": 0.82}, "number_over_+0.8_eV": {"here": 0, "at_the_same_sites_in_the_perfect_film": 1}}, "rough_addition_to_the_shifts_beside_the_defect_if_it_were_alone,_with_no_background_or_free_carriers,_as_a_point_charge_in_the_film's_calculated_static_permittivity_eV": -0.21, "mean_seconds_for_one_hole_on_16_vCPUs,_with_the_last_two_starting_from_r²SCAN's_orbitals": {"the start in PBEsol": 272, "r²SCAN": 480, "LAK": 528, "HSE06": 2668}, "run_times": ["r²SCAN ground state, with core levels and field gradients, in VASP, 2 runs (168 to 169 atoms): 634 to 793 s each on 16 vCPUs (AMD EPYC, Intel Xeon).", "single points with a core hole in r²SCAN, then LAK, then HSE06, in VASP, 2 runs (169 atoms): 3,711 to 4,191 s each on 16 vCPUs (AMD EPYC, Intel Xeon).", "LAK ground state, with core levels and field gradients, in VASP (169 atoms): 881 s on 16 vCPUs (Intel Xeon).", "HSE06 ground state, with core levels and field gradients, in VASP (169 atoms): 2,870 s on 16 vCPUs (Intel Xeon)."]}